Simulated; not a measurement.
{"formula": "ZrCr5P3", "space_group": "P2_1/m", "property": "magnetic ground state among collinear orders", "method": {"name": "r²SCAN", "program": "dft", "known_error": "On metals of V to Ni other than oxides and halides in our tests, it told rightly whether a magnet has a net moment or is an antiferromagnet in 82 of 96, made strong magnets' net moments 14% too large on average, and gave moments to 13 of 22 that have no magnetic order. Its competing phases and elements may have used one too. Put on one zero, their energies agreed within 0.13 meV per atom in nine of ten, but about one magnetic run in fifty ended in another state."}, "notes": ["The moments are spins alone, and a site's is that within a sphere whose radius is about 0.4 of its atom's shortest bond.", "A label such as Cr1 counts that element's sites, in the structure's order.", "r²SCAN puts the magnetic metals Cr, Fe and Co too low in energy beside many of their compounds, so one that has been made can seem unstable, most of all where that element is among its competing phases.", "r²SCAN can give a metal moments that are too large, or that the real one lacks, and can choose the wrong order.", "r²SCAN's large moments on Cr made several metals' volumes over 5% too large in our tests."], "caution": "Some of these results are doubtful; see the notes after them.", "structure": {"cell": {"a": 7.07, "b": 3.633, "c": 9.468, "beta": 99.87}, "sites": [["Zr", "2e", 0.1941, 0.25, 0.2789], ["Cr", "2e", 0.088, 0.25, 0.5928], ["Cr", "2e", 0.3723, 0.25, 0.0057], ["Cr", "2e", 0.4598, 0.25, 0.5778], ["Cr", "2e", 0.6828, 0.25, 0.2258], ["Cr", "2e", 0.8633, 0.25, 0.9932], ["P", "2e", 0.087, 0.25, 0.8344], ["P", "2e", 0.5699, 0.25, 0.8275], ["P", "2e", 0.7632, 0.25, 0.492]], "relaxed_in": "r²SCAN", "starting_structure": "a measured one from the Crystallography Open Database"}, "values": {"magnetic_order": "antiferromagnetic", "kind_of_order_is_decided_in_this_method": true, "net_moment_μB_per_formula_unit": 0.0, "site_moments_μB": {"Cr1": [1.5, -1.5], "Cr2": [1.82, -1.82], "Cr3": [2.17, -2.17], "Cr4": [2.53, -2.53], "Cr5": [1.8, -1.8], "P3": [0.04, -0.04]}, "list_of_orders": [{"order": "the ground state's order (spins opposed in all of the Cr2–Cr5 pairs at 2.47 Å, all of the Cr2–Cr2 pairs at 2.58 Å, none of the Cr5–Cr5 pairs at 2.64 Å and all of the Cr1–Cr3 pairs at 2.66 Å)", "energy_meV_per_magnetic_atom": -132}, {"order": "spins opposed in all of the Cr2–Cr5 pairs at 2.47 Å, all of the Cr2–Cr2 pairs at 2.58 Å, all of the Cr5–Cr5 pairs at 2.64 Å and all of the Cr1–Cr3 pairs at 2.66 Å", "energy_meV_per_magnetic_atom": -109}, {"order": "spins opposed in all of the Cr2–Cr5 pairs at 2.47 Å, all of the Cr2–Cr2 pairs at 2.58 Å, all of the Cr5–Cr5 pairs at 2.64 Å and none of the Cr1–Cr3 pairs at 2.66 Å", "energy_meV_per_magnetic_atom": -109}, {"order": "parallel spins (0.6 to 2.6 μB on Cr)", "energy_meV_per_magnetic_atom": 0}]}, "ground_state": {"method": "r²SCAN", "program": "dft", "energy_above_hull_meV_per_atom": 6}, "notes_on_the_results": {"notes": ["By their coarse meshes of k-points, the list's energies can be several meV off.", "Spins are opposed in all of the Cr2–Cr5 pairs at 2.47 Å and in all of the Cr3–Cr3 pairs at 2.47 Å.", "This is the lowest state found from 81 collinear starts. The list's distances and energies, per Cr, are from rougher runs with fewer k-points, on one structure close to the final one. With the two compared states relaxed and with the full k-points, this state lies 75 meV per Cr below the state that parallel spins led to. Some spins of a parallel start turned over by themselves, so there is no relaxed parallel state to compare with. The list leaves out further states, from −104 up."]}}